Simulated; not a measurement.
{"formula": "NbPd2", "space_group": "Immm", "property": "Raman spectrum", "method": {"name": "harmonic modes at Γ, from force constants by perturbation theory in r²SCAN", "program": "The DFT code, with our own scripts for the modes and their symmetries", "known_error": "In our tests on 8 metals, half of 23 measured Raman lines were met within 2.1%, but three were 13 to 15% off."}, "notes": ["The lines' areas aren't calculated.", "The k-points can move a metal's low modes far: in our tests a denser mesh raised one by half in one metal, and made a large imaginary one real in another."], "caution": "Some of these results are doubtful; see the notes after them.", "structure": {"cell": {"a": 2.827, "b": 3.93, "c": 8.41}, "sites": [["Nb", "2a", 0, 0, 0], ["Pd", "4i", 0, 0, 0.3336]], "relaxed_in": "r²SCAN", "starting_structure": "a calculated one from the Materials Project"}, "values": {"lines_allowed_by_symmetry": 3, "strongest_line_cm-1": null, "strongest_line_percent_of_area": null, "strongest_line_efficiency_1e-9_per_cm_per_sr": null, "total_efficiency_1e-9_per_cm_per_sr": null, "lines": [{"frequency_cm-1": 133, "symmetry": "B2g", "kinetic_energy_and_motion": "Pd 100%"}, {"frequency_cm-1": 187, "symmetry": "B3g", "kinetic_energy_and_motion": "Pd 100%"}, {"frequency_cm-1": 195, "symmetry": "Ag", "kinetic_energy_and_motion": "Pd 100%"}], "optical_modes_by_where_symmetry_allows_them": {"Raman": "Ag + B2g + B3g", "infrared": "B1u + B2u + B3u"}}, "ground_state": {"method": "r²SCAN", "program": "dft", "energy_above_hull_meV_per_atom": 0, "magnetic_order": "none"}, "notes_on_the_results": {"notes": ["In r²SCAN the crystal has no gap, so any laser would be in resonance.", "A separate calculation of its harmonic spectrum, by frozen waves, found no imaginary mode at its own wavevectors."]}, "run_times": {"this_property": ["r²SCAN DFPT Γ-point phonons with their ground state (3 atoms, 4,608 k-points): 2.8 min on 16 vCPUs (AMD EPYC)."]}}